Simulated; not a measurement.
{"subject": "A step of wet etching: the Si–Si bond of SiH(SiH₃)₂–SiH₃, attacked in water by water, with no further water molecules", "context": "The cluster is a free molecule that stands for one site of silicon, with no lattice to hold it. The etchant is met in rinses and every aqueous bath. Clusters and etchants are crossed systematically, so this needn't be a workable etch, and one step's rate isn't a film's etch rate.", "cluster_smiles": "[SiH3][SiH:1]([SiH3])[SiH3:2]", "etchant_smiles": "[OH2:3]", "numbered_atoms": "1 is the centre, 2 leaves it, and 3 or an atom like it attacks. Protons on N, O, S and halogens are free to move, so the names are of the starting forms.", "total_charge": 0, "method": {"search": "A learned potential (OrbMol-v2), with a correction for the solvent that we fitted to DFT, searched at random for the complexes, intermediates and saddles, with protons passing directly or by way of the other molecules. It kept only paths on which the named etchant breaks the named bond, though a water may bind the centre too, and which leave the cluster's other bonds whole. So an attack by another of the molecules, on another bond or on a capping group may be faster. Most of that search ran on a quicker network that we taught to copy the potential, which then refined the lowest. All structures are closed shells, so no path by way of radicals, or of the solid's own electrons and holes, was searched.", "structures_and_vibrations": "B3LYP-D4 in PySCF, in a C-PCM continuum of water with SMD's radii (but at least 2 Å for metals), then converged the lowest candidates, followed each saddle downhill to both its ends by relaxations in short steps, and gave the vibrations, by differences of its forces. Its basis is def2-SVP on H to F, and def2-TZVP on heavier atoms without the main groups' f functions, with diffuse functions on N, chalcogens and halogens. Every structure, vibration and energy here is from DFT or beyond. ", "energies": "Final energies are single points by PySCF, in the def2-TZVPD basis with density fitting, in SMD's continuum of water at 25 °C, with SMD18's radii for Br and I and at least 2 Å for each metal. Elements past Kr have def2's scalar-relativistic core potentials, and there is no other relativity, no spin–orbit coupling and no counterpoise correction. The second continuum is C-PCM, with 1.2 times the van der Waals radii (1.32 Å for H, and at least 2.4 Å for metals) and no surface tensions. The values in a vacuum are on the same structures. There most ions with two or more negative charges don't bind their last electrons, which only the basis holds in. CCSD(T) is a composite estimate of its basis limit in a vacuum, with ωB97M-V's solvation energy added: Hartree–Fock in quadruple zeta, MP2's correlation extrapolated from triple and quadruple zeta (both by PySCF), and Psi4's DLPNO-CCSD(T) less its local MP2 in triple zeta, with its normal cut-offs, but for a tight one on pairs and looser ones on triples. The bases are jun-cc-pV(n+d)Z for H, B to F and Al to Cl, cc-pwCVnZ for the d block, and aug-cc-pwCVnZ less its highest diffuse shell for the heavier p block, with core potentials from Cu on. The d block's outer cores and the heavier p block's d shells are correlated, and other cores are frozen. On 14 small reactions of ours, the local approximation was 0.014 eV (0.6% of their mean size) from canonical CCSD(T) on average, and at most 0.04 eV (3%), and bound every complex a little too weakly.", "charges_and_bond_orders": "Charges, Wiberg's bond orders (both in intrinsic atomic orbitals) and frontier levels are ωB97M-V's in SMD. Atoms are numbered by their lines in that point's own structure, and angles are in degrees.", "free_energies": "A free energy adds to each method's energy the zero-point and thermal terms of a rigid rotor and harmonic oscillator, with Grimme's free-rotor entropy for soft modes, at 1 mol/L. Each state is the lowest arrangement that was found for it, with no symmetry number or entropy of conformers, so values are for one bond. Changes of conformer and of hydrogen bonds, the moves of protons away from an intermediate's centre or within the reactants' and products' complexes, and a metal's uptake of water are all taken to be fast.", "barriers_and_rates": "The barrier is the largest rise in free energy along the path, from the separate reactants, their complex, or any intermediate that is reached before that rise's top. B3LYP-D4, with estimated thermal terms, judges which minima off the path are so reached. But where such a minimum seemed deep enough to raise the barrier, and its way in lay within about 30 kJ/mol of that top, ωB97M-V at 25 °C settles it for all methods. Every method's barrier is along the path that is lowest by ωB97M-V, which needn't be its own lowest. Rates are Eyring's, with no tunnelling or recrossing. The continuum is that of pure water at 25 °C at every temperature, which is a rough stand-in for a hot or concentrated bath, and its own entropy is counted in the energy. Bringing molecules together costs a gas's entropy here, so a barrier from the separate reactants probably grows too fast with temperature, by roughly 15 kJ/mol in 100 K, and these rates give no reliable activation energy."}, "known_errors": "These calculations missed their check against measurements, in every method. On 31 measured rates of molecules in water, ωB97M-V's barriers are 13 kJ/mol (17%) off on average, which is over a hundredfold in rate. It orders 49 of 53 clearly different pairs of molecules' rates rightly, but its differences are about as far off as the measured ones are large. Against 19 etch rates of Si, Ge and their compounds, each taken as one site's barrier, it's 27 kJ/mol (30%) off, and orders only 16 of 21 clear pairs rightly, so it doesn't predict selectivities. Its 22 activation energies are 30 kJ/mol (51%) too low on average. No molecule tested an oxidation, fluoride's attack on Si, or any bond of Si or Ge but Si–O, and nothing tested HfO₂, ZrO₂, a low-k film or any III–V compound but AlN. For Si–Si and Si–H bonds, ωB97M-V's barriers are 4 kJ/mol (5%) off on average against five etch rates of silicon, in baths with no oxidant. In our own tests, three new searches in place of the one, with an earlier and less thorough way of following them up, moved 102 barriers by 4 kJ/mol (6%) on average, 13 of them by over 10, and by at most 26. Converging and vibrating the structures again in a triple-zeta basis on every atom moved 21 smaller cases' barriers by 1.2 kJ/mol (1.4%) on average, and by at most 4. The forces leave out the grid's response. Adding it, on a finer grid, moved 34 structures' free energies by 0.3 kJ/mol on average (0.4% of a typical barrier), and by at most 3.", "separate_reactants": {"about": "The zero of every level is the cluster alone at 1 mol/L, and the etchant together with its waters at 55.3 mol/L, each in the continuum.", "cluster": {"centre": "Si2", "centre's_charge": -0.0, "centre's_neighbours": [{"atoms": "Si2–Si4", "group": "SiH₃, which leaves", "length_ang": 2.346, "bond_order": 1.0, "charge": 0.41}, {"atoms": "Si2–Si1", "group": "SiH₃", "length_ang": 2.346, "bond_order": 1.0, "charge": 0.41, "angle_from_the_leaving_atom": 110}, {"atoms": "Si2–Si3", "group": "SiH₃", "length_ang": 2.346, "bond_order": 1.0, "charge": 0.41, "angle_from_the_leaving_atom": 110}, {"atoms": "Si2–H8", "group": "H", "length_ang": 1.491, "bond_order": 0.96, "charge": -0.09, "angle_from_the_leaving_atom": 109}], "highest_filled_eV": -9.767, "lowest_empty_eV": 1.078}, "etchant_with_its_waters": {"molecules": "H₂O", "highest_filled_eV": -11.678}}, "mechanism": "direct: no adduct of the new group was found to lie on the path", "lowest_path_found": [{"point": "the reactants' complex", "molecules": "Si₄H₁₀ + H₂O", "free_energy_at_25_C_kJ_per_mol": {"ωB97M-V": 9.1, "PBE0-D3(BJ)": 7.0, "r²SCAN-D4": 9.4, "LC-ωPBE-D3(BJ)": 8.7, "CCSD(T)": 9.5, "ωB97M-V in C-PCM": 14.0}, "energy_without_thermal_terms_by_ωB97M-V_kJ_per_mol": -9.4, "centre": "Si2", "centre's_charge": -0.0, "centre's_neighbours": [{"atoms": "Si2–Si4", "group": "SiH₃, which leaves", "length_ang": 2.346, "bond_order": 1.0, "charge": 0.42}, {"atoms": "Si2–Si1", "group": "SiH₃", "length_ang": 2.347, "bond_order": 1.0, "charge": 0.41, "angle_from_the_leaving_atom": 110}, {"atoms": "Si2–Si3", "group": "SiH₃", "length_ang": 2.346, "bond_order": 1.0, "charge": 0.42, "angle_from_the_leaving_atom": 110}, {"atoms": "Si2–H9", "group": "H", "length_ang": 1.491, "bond_order": 0.96, "charge": -0.09, "angle_from_the_leaving_atom": 109}], "imaginary_modes_counted_as_real_per_cm": ["15i"]}, {"point": "saddle 1", "what": "Between the two ends of its descents, Si2–O5 forms, Si2–Si4 breaks and H16 moves from O5 to Si4.", "unstable_mode_per_cm": "224i", "that_mode_mostly_changes": ["Si4–H16"], "free_energy_at_25_C_kJ_per_mol": {"ωB97M-V": 180.4, "PBE0-D3(BJ)": 180.5, "r²SCAN-D4": 179.9, "LC-ωPBE-D3(BJ)": 196.9, "CCSD(T)": 194.2, "ωB97M-V in C-PCM": 183.6}, "energy_without_thermal_terms_by_ωB97M-V_kJ_per_mol": 150.6, "centre": "Si2", "centre's_charge": 0.48, "centre's_neighbours": [{"atoms": "Si2–Si4", "group": "SiH₃, which leaves", "length_ang": 3.12, "bond_order": 0.3, "charge": -0.14}, {"atoms": "Si2–Si1", "group": "SiH₃", "length_ang": 2.334, "bond_order": 0.99, "charge": 0.4, "angle_from_the_leaving_atom": 79}, {"atoms": "Si2–Si3", "group": "SiH₃", "length_ang": 2.339, "bond_order": 0.99, "charge": 0.41, "angle_from_the_leaving_atom": 82}, {"atoms": "Si2–O5", "group": "OH₂", "length_ang": 1.832, "bond_order": 0.48, "charge": -0.66, "hydrogen_bonds_accepted": 0, "angle_from_the_leaving_atom": 73}, {"atoms": "Si2–H9", "group": "H", "length_ang": 1.499, "bond_order": 0.86, "charge": -0.15, "angle_from_the_leaving_atom": 163}], "other_changing_bonds": [{"atoms": "Si4–H16", "length_ang": 2.35, "bond_order": 0.11}]}, {"point": "the products' complex", "molecules": "Si₃H₈O + SiH₄", "free_energy_at_25_C_kJ_per_mol": {"ωB97M-V": -35.0, "PBE0-D3(BJ)": -15.4, "r²SCAN-D4": -25.6, "LC-ωPBE-D3(BJ)": -22.9, "CCSD(T)": -26.1, "ωB97M-V in C-PCM": -34.2}, "energy_without_thermal_terms_by_ωB97M-V_kJ_per_mol": -56.4, "centre": "Si2", "centre's_charge": 0.69, "centre's_neighbours": [{"atoms": "Si2–Si4", "group": "SiH₄, which leaves", "length_ang": 4.359, "bond_order": 0, "charge": 0.56}, {"atoms": "Si2–Si1", "group": "SiH₃", "length_ang": 2.359, "bond_order": 0.96, "charge": 0.35}, {"atoms": "Si2–Si3", "group": "SiH₃", "length_ang": 2.359, "bond_order": 0.96, "charge": 0.35}, {"atoms": "Si2–O5", "group": "OH", "length_ang": 1.676, "bond_order": 0.74, "charge": -0.9, "hydrogen_bonds_accepted": 0}, {"atoms": "Si2–H9", "group": "H", "length_ang": 1.487, "bond_order": 0.93, "charge": -0.13}]}], "barrier": {"at_25_C_kJ_per_mol": {"ωB97M-V": 180.4, "PBE0-D3(BJ)": 180.5, "r²SCAN-D4": 179.9, "LC-ωPBE-D3(BJ)": 196.9, "CCSD(T)": 194.2, "ωB97M-V in C-PCM": 183.6}, "range_over_the_methods_kJ_per_mol": 17.0, "that_range_as_percent_of_ωB97M-V's_barrier": 9, "by_ωB97M-V_it_runs": "from the separate reactants to saddle 1", "its_parts_by_ωB97M-V_kJ_per_mol": {"energy_in_a_vacuum": 175.0, "the_continuum": -24.4, "zero_point_energy": 4.1, "thermal_enthalpy": -2.8, "minus_T_times_entropy": 28.5}, "the_same_rise_by_the_structures'_B3LYP-D4_kJ_per_mol": 193.0}, "rates": [{"celsius": 25, "barrier_by_ωB97M-V_kJ_per_mol": 180.4, "log10_of_the_rate_per_second_in_pure_water": {"ωB97M-V": -18.8, "PBE0-D3(BJ)": -18.8, "r²SCAN-D4": -18.7, "LC-ωPBE-D3(BJ)": -21.7, "CCSD(T)": -21.2, "ωB97M-V in C-PCM": -19.4}}, {"celsius": 80, "barrier_by_ωB97M-V_kJ_per_mol": 185.4, "log10_of_the_rate_per_second_in_pure_water": {"ωB97M-V": -14.6, "PBE0-D3(BJ)": -14.6, "r²SCAN-D4": -14.5, "LC-ωPBE-D3(BJ)": -17.0, "CCSD(T)": -16.6, "ωB97M-V in C-PCM": -15.0}}, {"celsius": 160, "barrier_by_ωB97M-V_kJ_per_mol": 192.6, "log10_of_the_rate_per_second_in_pure_water": {"ωB97M-V": -10.3, "PBE0-D3(BJ)": -10.3, "r²SCAN-D4": -10.2, "LC-ωPBE-D3(BJ)": -12.3, "CCSD(T)": -11.9, "ωB97M-V in C-PCM": -10.7}}], "net_reaction": {"about": "That bond's reaction with the neutral reagent, between separate molecules in the continuum with no explicit water, each at 1 mol/L but for water, which is pure. Against eight measured equilibria, ωB97M-V's net reactions are 28 kJ/mol (109%) too favourable for the four in which HF replaces a borate's OH, and 6 (47%) off on average for the rest.", "smiles": "O + [SiH3][SiH]([SiH3])[SiH3] >> O[SiH]([SiH3])[SiH3] + [SiH4]", "free_energy_at_25_C_kJ_per_mol": {"ωB97M-V": -60.4, "PBE0-D3(BJ)": -39.5, "r²SCAN-D4": -52.9, "LC-ωPBE-D3(BJ)": -45.9, "CCSD(T)": -53.1, "ωB97M-V in C-PCM": -64.4}, "energy_without_thermal_terms_by_ωB97M-V_kJ_per_mol": -42.9}, "starts_in_the_search": 15141, "series": ["Si–SiH₃, with H or SiH₃ on the centre, in which what changes is the number of SiH₃ groups on the centre", "SiH–SiH₃, with SiH₃ or GeH₃ on the centre, in which what changes is the number of GeH₃ groups on the centre", "MH with three M′H₃ groups, one of which leaves, in which what changes is the elements M and M′", "SiH–SiH₃, with SiH₃ or OSiH₃ on the centre, in which what changes is the number of OSiH₃ groups on the centre", "SiH(SiH₃)₂–SiH₃ with each etchant"], "structures_ang": {"the separate cluster": ["Si -0.854 -2.035 -0.219", "Si -0.554 0.232 0.304", "Si -0.176 1.452 -1.663", "Si 1.281 0.477 1.745", "H 0.366 -2.557 -0.890", "H -1.093 -2.835 1.012", "H -2.010 -2.222 -1.136", "H -1.780 0.748 0.977", "H 1.048 0.942 -2.337", "H 0.017 2.896 -1.365", "H -1.322 1.314 -2.602", "H 1.491 1.907 2.096", "H 1.077 -0.292 3.001", "H 2.510 -0.028 1.078"], "the reactants' complex": ["Si -0.893 1.835 -1.070", "Si -1.242 -0.064 0.263", "Si -0.576 -1.989 -0.902", "Si -0.041 0.131 2.269", "O 3.152 0.216 -0.714", "H -1.342 3.065 -0.363", "H 0.553 1.971 -1.383", "H -1.645 1.726 -2.349", "H -2.695 -0.174 0.581", "H -0.750 -3.207 -0.067", "H -1.370 -2.151 -2.149", "H 0.860 -1.878 -1.274", "H -0.226 -1.074 3.120", "H 1.410 0.276 1.972", "H -0.483 1.325 3.036", "H 2.745 0.418 0.143", "H 2.544 -0.426 -1.113"], "saddle 1": ["Si 1.992 0.918 -0.456", "Si -0.338 1.021 -0.378", "Si -1.558 -0.499 -1.671", "Si 0.224 -1.537 1.318", "O -1.093 1.301 1.267", "H 2.433 -0.470 -0.741", "H 2.530 1.817 -1.517", "H 2.552 1.357 0.848", "H -0.741 2.404 -0.795", "H -0.647 -1.541 -2.201", "H -2.205 0.198 -2.818", "H -2.622 -1.138 -0.855", "H 0.305 -2.535 0.193", "H 1.598 -1.669 1.928", "H -0.616 -2.305 2.316", "H -0.796 0.519 1.827", "H -1.017 2.160 1.735"], "the products' complex": ["Si 1.525 -0.238 1.647", "Si 1.591 0.504 -0.592", "Si -0.197 1.941 -1.142", "Si -2.238 -1.370 0.319", "O 1.689 -0.785 -1.659", "H 2.862 -0.739 2.067", "H 1.134 0.879 2.548", "H 0.548 -1.346 1.814", "H 2.862 1.247 -0.797", "H -0.436 2.908 -0.038", "H 0.114 2.704 -2.381", "H -1.448 1.173 -1.377", "H -2.422 -2.514 1.245", "H -3.480 -1.158 -0.464", "H -1.929 -0.147 1.098", "H 0.939 -1.400 -1.683", "H -1.116 -1.661 -0.606"]}, "run_times": ["search by a learned potential (OrbMol-v2) plus a model of solvation, 3 runs (12 to 17 atoms): 17 to 923 s each on 16 vCPUs (AMD EPYC).", "convergence of saddles, with the descents to their ends, by B3LYP-D4 in C-PCM water, in PySCF (17 atoms): 330 s on 4 vCPUs (Intel Xeon).", "relaxation of the lowest candidates by B3LYP-D4 in C-PCM water, in PySCF, 6 runs (3 to 17 atoms): 15 to 262 s each on 4 vCPUs (AMD EPYC).", "vibrations by B3LYP-D4 in C-PCM water, in PySCF, 4 runs (14 to 17 atoms): 98 to 150 s each on 16 vCPUs (AMD EPYC, Intel Xeon).", "search by a learned potential (OrbMol-v2) plus a model of solvation, 2 runs (3 to 5 atoms): 10 to 16 s each on 4 vCPUs (AMD EPYC).", "vibrations by B3LYP-D4 in C-PCM water, in PySCF, 3 runs (3 to 12 atoms): 7 to 205 s each on 4 vCPUs (AMD EPYC).", "def2-TZVPD single points in PySCF, in four functionals in SMD water, and in ωB97M-V also in C-PCM and a vacuum, 7 runs (3 to 17 atoms): 18 to 181 s each on 4 vCPUs (AMD EPYC)."]}